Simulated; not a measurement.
{"material": "amorphous Si₀.₇Zr₀.₃O₂ on monolayer WS₂", "family": "amorphous insulators on monolayer channels", "design": {"channel": "WS2", "host": "Si", "guest": "Zr", "share": 0.3, "nitrogen": 0}, "what": "one periodic stack of amorphous Si₀.₇Zr₀.₃O₂ and monolayer WS₂, with two interfaces", "formula": "W12Zr12H8O84S24Si28", "method": "A stack is periodic, with one perfect trigonal prismatic sheet of 12 formula units between the two faces of a film of the insulator. The film was melted and quenched alone by the learned potential PET-MAD, with every mass set to 25 u, and four hydrogens on each face, which extra anions balance (two H₂O in an oxide). Restraints kept it within 21 Å, the anions apart, and each hydrogen on an anion near its face. That potential, with D3's dispersion, laid the sheet on the film and set the stack's height. Then r²SCAN+rVV10 relaxed its atoms for up to about eight steps at Γ, and r²SCAN at one other k-point lined up the sheet and the film's middle by the potentials at their atoms. The insulator's edges are medians over 6 cells of the glass alone, which PET-MAD quenched and r²SCAN relaxed. They are from PBE0 with 1/ε∞ of exact exchange, in one snapshot of PET-MAD's zero-point and 300 K vibrations. The sheet is cut from the 2H crystal, as r²SCAN+rVV10 relaxes that. Its edges are the free sheet's in HSE06, each moved as spin–orbit coupling moves r²SCAN's. The code is our DFT code, but for the crystal, the spin–orbit shifts and the glass's ε∞, which are VASP's.", "check_against_measurements": {"summary": "This method failed its check, against 20 barriers for holes by photoemission on MoS₂ and WS₂ of one or more layers. A change of insulator was 1.31 eV off (root mean square), where 0.5 was allowed and predicting no change gives 1.28. The values were 1.0 eV off, and the worst, one each of TiO₂ and ZnO, 2.5 eV. Three changes of channel on silica were 0.95 eV off, against 0.57. Six conduction edges by internal photoemission were from 0.4 eV too low to 1.4 eV too high. These figures are from before hydrogen was tethered to the anions in the melt. The channel's gap, which the barrier for electrons subtracts, is unchecked, as are the density, the permittivity and the bonds.", "properties": {}}, "caveats": ["The barriers rest on the dipoles of the film's faces, which the potential and the assumed amount of hydrogen set, and the standard errors leave that out. The potential feels no long-range field, and nothing keeps a film unpolarised. So a stack's barriers are for the film's middle, between faces whose own can differ by 2 eV. An insulator that is grown on a sheet may meet it quite differently, and its screening of the sheet's gap isn't included.", "A stack has a gap if r²SCAN gives it over 0.3 eV at its one k-point. The others are averaged in, and the mean is unsound if they are the majority.", "By our own rule, a cell is partly crystallised if its cations' strongest Bragg peak is over half a perfect crystal's. Glassy ones have 0.15 to 0.4 of it, and some lie between.", "The hybrid's gaps of these glasses can miss those of real films by about 2 eV either way. Silica's is 9.9 eV against a measured 8.9 (Afanas'ev and Stesmans, 2000).", "The quick quench leaves defects in some films, such as molecules of water, or silicon with under four anions."], "against_photoemission": "This very pair wasn't compared. In the check's SiO₂ on monolayer WS₂, the barrier for holes is 0.97 eV above one group's measured value. In the check's SiO₂ on multilayer WS₂, the insulator's conduction edge over the channel's valence edge is 0.59 eV above one group's measured value, and the barrier for holes is 0.85 eV above one group's measured value. This design may miss by another amount.", "this_stack": {"electron_barrier_ev": 2.734, "hole_barrier_ev": 3.37, "r2scan_gap_at_one_k_point_ev": 2.496}, "mean_of_all_stacks": {"electron_barrier_ev": 2.302, "hole_barrier_ev": 3.799, "percent_with_a_gap": 100.0}, "partly_crystallised": false, "strongest_bragg_peak_of_the_cations": 0.191, "closest_pair_across_without_hydrogen": {"atoms": "S–O", "angstrom": 2.99}, "hydrogens_on_no_anion": 0, "oxygens_with_two_or_more_hydrogens": 1, "silicons_with_under_four_anions": 0, "quench_ps": 14.1, "structure_from_learned_potential": {"lattice_angstrom": [[10.97, 0.0, 0.0], [-5.485, 9.5, 0.0], [0.0, 0.0, 28.9]], "sites_fractional": [["W", 0.1782, 0.6653, 0.0576], ["S", 0.845, 0.3333, 0.0027], ["S", 0.8426, 0.3311, 0.1107], ["W", 0.3439, 0.9977, 0.0564], ["S", 0.0117, 0.6643, 0.004], ["S", 0.0101, 0.6655, 0.1114], ["W", 0.177, 0.1651, 0.0564], ["S", 0.8432, 0.8311, 0.0032], ["S", 0.8431, 0.8328, 0.1108], ["W", 0.3436, 0.4979, 0.0572], ["S", 0.0107, 0.1661, 0.0027], ["S", 0.0104, 0.1646, 0.1107], ["W", 0.5101, 0.8314, 0.0567], ["S", 0.1775, 0.499, 0.0032], ["S", 0.1775, 0.4985, 0.1115], ["W", 0.5098, 0.3313, 0.0565], ["S", 0.1758, 0.9966, 0.0024], ["S", 0.1773, 0.9987, 0.1104], ["W", 0.6762, 0.6648, 0.0572], ["S", 0.3433, 0.3318, 0.0026], ["S", 0.3434, 0.3308, 0.1108], ["W", 0.8441, 0.9993, 0.0564], ["S", 0.5103, 0.6638, 0.0033], ["S", 0.5102, 0.6658, 0.111], ["W", 0.6771, 0.166, 0.0559], ["S", 0.3435, 0.8302, 0.0026], ["S", 0.3458, 0.8333, 0.111], ["W", 0.8441, 0.4985, 0.0572], ["S", 0.5099, 0.165, 0.0022], ["S", 0.5107, 0.1648, 0.1102], ["W", 0.0103, 0.8311, 0.057], ["S", 0.6782, 0.4996, 0.003], ["S", 0.6764, 0.4981, 0.1108], ["W", 0.0108, 0.3321, 0.0571], ["S", 0.677, 0.998, 0.0022], ["S", 0.6777, 0.0009, 0.1093], ["Si", 0.8915, 0.4937, 0.3105], ["O", 0.4724, 0.1294, 0.5844], ["O", 0.8454, 0.2139, 0.6697], ["O", 0.0384, 0.0433, 0.9059], ["Si", 0.4552, 0.6651, 0.7399], ["O", 0.1401, 0.7593, 0.7117], ["Zr", 0.0588, 0.8862, 0.8839], ["O", 0.2704, 0.1074, 0.3532], ["O", 0.9584, 0.1112, 0.348], ["Si", 0.3251, 0.1002, 0.7477], ["O", 0.6149, 0.706, 0.2593], ["Zr", 0.94, 0.6652, 0.6974], ["O", 0.7492, 0.9517, 0.6612], ["O", 0.8453, 0.3255, 0.311], ["O", 0.3499, 0.4694, 0.4259], ["Zr", 0.8642, 0.1185, 0.6071], ["O", 0.2705, 0.8179, 0.7923], ["O", 0.3482, 0.0873, 0.8031], ["O", 0.6003, 0.3535, 0.5016], ["O", 0.3691, 0.6434, 0.5197], ["Si", 0.2066, 0.942, 0.3688], ["Si", 0.7209, 0.7284, 0.4535], ["O", 0.6716, 0.0244, 0.7519], ["O", 0.5982, 0.7246, 0.7097], ["O", 0.0204, 0.0819, 0.6395], ["O", 0.6677, 0.624, 0.4983], ["O", 0.0523, 0.5816, 0.2932], ["O", 0.7101, 0.1075, 0.385], ["O", 0.1597, 0.2248, 0.4213], ["Si", 0.442, 0.8102, 0.5149], ["Si", 0.8118, 0.2131, 0.4251], ["Si", 0.3761, 0.3737, 0.7017], ["O", 0.4935, 0.4417, 0.6614], ["O", 0.4822, 0.7057, 0.7937], ["O", 0.6663, 0.0706, 0.5994], ["O", 0.5286, 0.7755, 0.9047], ["O", 0.4029, 0.3667, 0.2977], ["O", 0.8156, 0.1286, 0.4699], ["O", 0.3659, 0.6699, 0.3676], ["O", 0.503, 0.977, 0.8388], ["O", 0.9481, 0.6547, 0.6277], ["O", 0.7627, 0.5017, 0.283], ["O", 0.6374, 0.6884, 0.6226], ["Si", 0.9247, 0.5426, 0.5881], ["O", 0.3841, 0.9987, 0.726], ["Zr", 0.9927, 0.0292, 0.7086], ["O", 0.0678, 0.5555, 0.5672], ["O", 0.5058, 0.115, 0.4627], ["Zr", 0.6068, 0.8231, 0.8436], ["O", 0.5568, 0.4591, 0.5718], ["Si", 0.2892, 0.824, 0.736], ["O", 0.7581, 0.3212, 0.4395], ["O", 0.2835, 0.5292, 0.2775], ["O", 0.8622, 0.0368, 0.5467], ["Si", 0.7764, 0.9874, 0.4986], ["O", 0.3748, 0.4952, 0.7332], ["O", 0.3641, 0.8446, 0.4738], ["O", 0.4525, 0.936, 0.6485], ["O", 0.8935, 0.5652, 0.3614], ["Si", 0.7094, 0.7876, 0.6675], ["Si", 0.5916, 0.8415, 0.2533], ["O", 0.3552, 0.5087, 0.6018], ["O", 0.2533, 0.9553, 0.4224], ["O", 0.7172, 0.9838, 0.2774], ["O", 0.5842, 0.7185, 0.4275], ["O", 0.1454, 0.3833, 0.495], ["Si", 0.243, 0.3487, 0.4629], ["Si", 0.847, 0.7788, 0.7948], ["O", 0.8758, 0.4637, 0.7005], ["Zr", 0.7989, 0.1309, 0.3239], ["O", 0.8206, 0.8896, 0.4696], ["Si", 0.1611, 0.235, 0.625], ["O", 0.8664, 0.8131, 0.6809], ["Zr", 0.3806, 0.2015, 0.5429], ["O", 0.0765, 0.3023, 0.5985], ["O", 0.6344, 0.2363, 0.6795], ["O", 0.9298, 0.7061, 0.9113], ["O", 0.2787, 0.0196, 0.5106], ["O", 0.2616, 0.8597, 0.3376], ["O", 0.3712, 0.7425, 0.7205], ["O", 0.8461, 0.6682, 0.7592], ["O", 0.61, 0.8927, 0.5079], ["O", 0.1969, 0.3405, 0.3445], ["O", 0.1603, 0.0327, 0.7327], ["Si", 0.3407, 0.9492, 0.8284], ["O", 0.7841, 0.7229, 0.3356], ["Si", 0.4947, 0.0004, 0.5968], ["O", 0.263, 0.2113, 0.5926], ["Si", 0.5065, 0.5277, 0.6136], ["Si", 0.799, 0.3346, 0.6655], ["Zr", 0.2705, 0.697, 0.3077], ["O", 0.7765, 0.0212, 0.8312], ["O", 0.9728, 0.3025, 0.4032], ["O", 0.1497, 0.2551, 0.2548], ["Si", 0.5981, 0.2802, 0.4508], ["O", 0.9555, 0.152, 0.7512], ["Si", 0.4528, 0.613, 0.395], ["O", 0.5954, 0.8693, 0.1974], ["Si", 0.0647, 0.2396, 0.3797], ["Si", 0.2603, 0.3795, 0.289], ["O", 0.9994, 0.8648, 0.8201], ["Zr", 0.6321, 0.574, 0.2998], ["Si", 0.3452, 0.9799, 0.4672], ["O", 0.7277, 0.7357, 0.8344], ["O", 0.3308, 0.3012, 0.4937], ["O", 0.413, 0.8696, 0.5624], ["O", 0.448, 0.8194, 0.2741], ["Zr", 0.2055, 0.4947, 0.5541], ["O", 0.0356, 0.8536, 0.3698], ["Zr", 0.623, 0.0514, 0.6858], ["O", 0.5237, 0.3187, 0.4101], ["O", 0.2551, 0.9168, 0.8757], ["O", 0.4019, 0.2633, 0.732], ["O", 0.8343, 0.9014, 0.7626], ["Si", 0.8108, 0.0391, 0.7767], ["O", 0.5147, 0.5364, 0.3608], ["O", 0.8275, 0.5501, 0.5465], ["O", 0.8322, 0.3844, 0.6115], ["Zr", 0.3708, 0.3072, 0.3705], ["O", 0.8148, 0.684, 0.423], ["O", 0.2109, 0.7876, 0.2399], ["O", 0.2194, 0.2848, 0.6779], ["Si", 0.6723, 0.5057, 0.5293], ["Si", 0.8875, 0.7082, 0.3722], ["H", 0.1131, 0.2893, 0.2311], ["H", 0.1133, 0.7518, 0.2479], ["H", 0.2596, 0.8883, 0.2437], ["H", 0.6795, 0.881, 0.1831], ["H", 0.4682, 0.7788, 0.9281], ["H", 0.8318, 0.6455, 0.9187], ["H", 0.9847, 0.0848, 0.8947], ["H", 0.5745, 0.0494, 0.8194]]}, "structure_after_r2scan": {"lattice_angstrom": [[10.97, 0.0, 0.0], [-5.485, 9.5, 0.0], [0.0, 0.0, 28.9]], "sites_fractional": [["W", 0.2128, 0.6571, 0.0599], ["S", 0.8801, 0.3247, 0.0057], ["S", 0.8787, 0.324, 0.1144], ["W", 0.3795, 0.9907, 0.0592], ["S", 0.0468, 0.657, 0.0058], ["S", 0.0465, 0.6576, 0.1144], ["W", 0.2127, 0.1574, 0.0596], ["S", 0.8791, 0.8241, 0.0058], ["S", 0.8797, 0.8242, 0.1142], ["W", 0.3795, 0.4904, 0.0601], ["S", 0.0462, 0.1592, 0.006], ["S", 0.0466, 0.1574, 0.1143], ["W", 0.5461, 0.8237, 0.0595], ["S", 0.2128, 0.4903, 0.0058], ["S", 0.2133, 0.4913, 0.1146], ["W", 0.546, 0.3239, 0.0597], ["S", 0.2119, 0.9902, 0.0051], ["S", 0.2134, 0.9906, 0.1138], ["W", 0.7128, 0.6574, 0.06], ["S", 0.3793, 0.3242, 0.0054], ["S", 0.3794, 0.3234, 0.1141], ["W", 0.8802, 0.9911, 0.0598], ["S", 0.546, 0.6562, 0.0057], ["S", 0.5461, 0.6576, 0.1143], ["W", 0.7128, 0.1579, 0.0596], ["S", 0.3791, 0.8231, 0.0051], ["S", 0.379, 0.8245, 0.1134], ["W", 0.8798, 0.491, 0.06], ["S", 0.5466, 0.1579, 0.0051], ["S", 0.5454, 0.1566, 0.1139], ["W", 0.046, 0.8236, 0.0598], ["S", 0.7134, 0.4912, 0.0056], ["S", 0.7125, 0.4904, 0.1142], ["W", 0.0462, 0.3246, 0.0603], ["S", 0.7134, 0.9911, 0.0053], ["S", 0.7137, 0.9914, 0.1135], ["Si", 0.8763, 0.5011, 0.3103], ["O", 0.47, 0.1332, 0.5806], ["O", 0.84, 0.2179, 0.6666], ["O", 0.0509, 0.0306, 0.9124], ["Si", 0.4536, 0.6677, 0.7393], ["O", 0.1423, 0.7599, 0.7066], ["Zr", 0.0599, 0.8757, 0.8838], ["O", 0.2432, 0.1078, 0.3529], ["O", 0.9388, 0.1189, 0.345], ["Si", 0.3201, 0.1012, 0.7467], ["O", 0.6041, 0.7188, 0.259], ["Zr", 0.9397, 0.6698, 0.6958], ["O", 0.745, 0.9539, 0.6604], ["O", 0.8272, 0.3319, 0.3107], ["O", 0.3351, 0.4619, 0.4262], ["Zr", 0.8577, 0.1181, 0.6057], ["O", 0.264, 0.8176, 0.7889], ["O", 0.3424, 0.0863, 0.8019], ["O", 0.5884, 0.3727, 0.4982], ["O", 0.3554, 0.6454, 0.5168], ["Si", 0.1831, 0.9445, 0.3697], ["Si", 0.7044, 0.7328, 0.454], ["O", 0.668, 0.0245, 0.7492], ["O", 0.5988, 0.7243, 0.7103], ["O", 0.0153, 0.0811, 0.6367], ["O", 0.6598, 0.6426, 0.5019], ["O", 0.0387, 0.5868, 0.2942], ["O", 0.6903, 0.1079, 0.3831], ["O", 0.1342, 0.2237, 0.4191], ["Si", 0.4322, 0.8131, 0.5132], ["Si", 0.7915, 0.2143, 0.423], ["Si", 0.3684, 0.3748, 0.7006], ["O", 0.4854, 0.4433, 0.6603], ["O", 0.4785, 0.7067, 0.7931], ["O", 0.658, 0.0692, 0.5993], ["O", 0.5315, 0.7821, 0.9045], ["O", 0.3831, 0.3679, 0.2976], ["O", 0.7981, 0.1328, 0.4682], ["O", 0.3355, 0.6627, 0.3737], ["O", 0.5004, 0.9762, 0.8343], ["O", 0.9393, 0.6582, 0.6261], ["O", 0.7493, 0.5123, 0.2826], ["O", 0.6304, 0.6923, 0.6224], ["Si", 0.9145, 0.5461, 0.5864], ["O", 0.3823, 0.0028, 0.7246], ["Zr", 0.9909, 0.0321, 0.7065], ["O", 0.0577, 0.5571, 0.5659], ["O", 0.4746, 0.1301, 0.4705], ["Zr", 0.6059, 0.8271, 0.8426], ["O", 0.5505, 0.4654, 0.5718], ["Si", 0.2888, 0.8274, 0.7329], ["O", 0.7336, 0.3177, 0.4384], ["O", 0.2806, 0.5445, 0.2791], ["O", 0.8551, 0.0439, 0.5439], ["Si", 0.7659, 0.9931, 0.4965], ["O", 0.3667, 0.4974, 0.7315], ["O", 0.3602, 0.8549, 0.472], ["O", 0.4426, 0.9408, 0.6469], ["O", 0.8749, 0.5683, 0.3616], ["Si", 0.706, 0.7902, 0.6673], ["Si", 0.5719, 0.8495, 0.2566], ["O", 0.3493, 0.5167, 0.601], ["O", 0.2407, 0.9627, 0.4223], ["O", 0.7119, 0.9992, 0.2702], ["O", 0.5636, 0.717, 0.4292], ["O", 0.1341, 0.3795, 0.496], ["Si", 0.223, 0.3397, 0.4617], ["Si", 0.8486, 0.7852, 0.7941], ["O", 0.8705, 0.4671, 0.6986], ["Zr", 0.7771, 0.1348, 0.321], ["O", 0.8088, 0.8974, 0.4656], ["Si", 0.1556, 0.2347, 0.6227], ["O", 0.8635, 0.8162, 0.6795], ["Zr", 0.3684, 0.1928, 0.5386], ["O", 0.0706, 0.3037, 0.5975], ["O", 0.6283, 0.2379, 0.6779], ["O", 0.9367, 0.6921, 0.91], ["O", 0.2481, 0.0011, 0.5137], ["O", 0.2354, 0.8612, 0.3379], ["O", 0.377, 0.751, 0.7185], ["O", 0.8521, 0.6764, 0.7584], ["O", 0.6007, 0.8945, 0.5074], ["O", 0.1784, 0.3479, 0.3434], ["O", 0.1551, 0.0302, 0.7312], ["Si", 0.3374, 0.9472, 0.8256], ["O", 0.7646, 0.7275, 0.3372], ["Si", 0.4871, 0.0022, 0.595], ["O", 0.2608, 0.2177, 0.5898], ["Si", 0.499, 0.5319, 0.6131], ["Si", 0.7923, 0.338, 0.6635], ["Zr", 0.2569, 0.7012, 0.313], ["O", 0.7734, 0.024, 0.8286], ["O", 0.9528, 0.3083, 0.4017], ["O", 0.1349, 0.272, 0.2529], ["Si", 0.5777, 0.2873, 0.4501], ["O", 0.9517, 0.1552, 0.7478], ["Si", 0.4328, 0.6106, 0.3967], ["O", 0.5274, 0.8609, 0.2035], ["Si", 0.0439, 0.2456, 0.3775], ["Si", 0.2461, 0.3898, 0.2885], ["O", 0.9993, 0.8714, 0.8205], ["Zr", 0.6168, 0.5831, 0.2992], ["Si", 0.3225, 0.9786, 0.4687], ["O", 0.7265, 0.7399, 0.8326], ["O", 0.308, 0.2816, 0.489], ["O", 0.4039, 0.8697, 0.5613], ["O", 0.4525, 0.8355, 0.2913], ["Zr", 0.197, 0.4976, 0.5537], ["O", 0.0131, 0.855, 0.3742], ["Zr", 0.6165, 0.0527, 0.6836], ["O", 0.5052, 0.3168, 0.4067], ["O", 0.2559, 0.9095, 0.8737], ["O", 0.394, 0.265, 0.7313], ["O", 0.8355, 0.9065, 0.7611], ["Si", 0.8082, 0.0423, 0.7742], ["O", 0.4942, 0.5415, 0.3597], ["O", 0.8187, 0.5552, 0.5446], ["O", 0.8205, 0.3884, 0.6095], ["Zr", 0.35, 0.3078, 0.369], ["O", 0.7891, 0.6764, 0.4241], ["O", 0.23, 0.7602, 0.2367], ["O", 0.2122, 0.2829, 0.6762], ["Si", 0.6636, 0.5174, 0.5291], ["Si", 0.8659, 0.7086, 0.3737], ["H", 0.097, 0.308, 0.2302], ["H", 0.1307, 0.7289, 0.2372], ["H", 0.2811, 0.8594, 0.2296], ["H", 0.6034, 0.8796, 0.1825], ["H", 0.4845, 0.8049, 0.9282], ["H", 0.8444, 0.6259, 0.9209], ["H", 0.0209, 0.0985, 0.9088], ["H", 0.5686, 0.0412, 0.8122]]}, "definitions": "The barrier for holes is the channel's valence edge less the insulator's, and that for electrons is the insulator's conduction edge less the channel's. By our own rule, the glass's valence edge passes over one filled level for every 20 anions, which in oxides usually puts it 0.2 to 0.7 eV under the highest, and with nitrogen can put it further. Its conduction edge passes over up to as many empty levels that are spread over fewer than ten atoms.", "run_times": ["r²SCAN and HSE06 on the channel in our DFT code, 2 runs (3 to 12 atoms): 22 to 28 s each on 16 vCPUs (AMD EPYC, Intel Xeon).", "melt, quench and vibrations of the glass with PET-MAD, 6 runs (111 atoms): 1,100 to 2,789 s each on 4 vCPUs (AMD EPYC, Intel Xeon).", "r²SCAN relaxation of the glass in our DFT code, 6 runs (111 atoms): 137 to 367 s each on 16 vCPUs (AMD EPYC, Intel Xeon).", "levels of the glass in our DFT code, once with HSE06 and twice with dielectric-dependent PBE0, 6 runs (111 atoms): 236 to 490 s each on 16 vCPUs (AMD EPYC, Intel Xeon).", "melt and quench of the film with PET-MAD, 16 runs (132 atoms): 725 to 1,643 s each on 4 vCPUs (AMD EPYC, Intel Xeon).", "relaxation of the sheet on the film with PET-MAD and D3, 16 runs (168 atoms): 282 to 902 s each on 4 vCPUs (AMD EPYC, Intel Xeon).", "r²SCAN+rVV10 relaxation of the stack in our DFT code, 16 runs (168 atoms): 51 to 141 s each on 16 vCPUs (AMD EPYC, Intel Xeon)."]}